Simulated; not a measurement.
{"formula": "Co(CH4N2S)2(SCN)2", "space_group": "P-1", "property": "infrared spectrum", "method": {"name": "r²SCAN+rVV10, from the harmonic vibrations at Γ and the Born charges, with those charges from Berry phases, and with the electronic permittivity in HSE06", "program": "dft", "known_error": "In our tests of r²SCAN on 200 measured infrared and Raman lines of 41 crystals, half of the frequencies were within 1.6% and nine in ten within 7%, soft ones worst, but no intensity was compared with a measurement; none of those tests was on a magnet."}, "notes": ["In our tests HSE06's electronic permittivity was 5% below the measured one in MnO, and 7 to 25% below PBEsol+U's in four oxides.", "By symmetry, the optical modes are 33Ag, seen in Raman spectra alone; and 33Au, seen in infrared spectra alone.", "Only a few kinds of bond are examined in naming a mode's motion, so it may also stretch others.", "The lines are at their harmonic, transverse frequencies. Stability away from Γ wasn't calculated. Intensities are areas, averaged over directions and for a mole of the formula as it's written. A relative one has the largest as 100, and is null where symmetry forbids the line. Only the main shares of the kinetic energy are given.", "Harmonic stretches of bonds to H lie several per cent above the real ones.", "The remaining notes are on the crystal's structure and ground state.", "Without a U, the gap in r²SCAN+rVV10 of a compound with moments on an open d shell can be several times too narrow.", "r²SCAN+rVV10 can choose the wrong magnetic order, or give one to a crystal that really has none."], "caution": "Some of these results are doubtful; see the notes after them.", "structure": {"cell": {"a": 3.785, "b": 7.47, "c": 10.063, "alpha": 92.1, "beta": 98.39, "gamma": 105.64}, "sites": [["Co", "1a", 0, 0, 0], ["C", "2i", 0.0587, 0.1799, 0.2902], ["C", "2i", 0.4744, 0.7036, 0.1946], ["N", "2i", 0.0954, 0.099, 0.1926], ["N", "2i", 0.4174, 0.4496, 0.7901], ["N", "2i", 0.4386, 0.8031, 0.3003], ["H", "2i", 0.3649, 0.4969, 0.6981], ["H", "2i", 0.3603, 0.9213, 0.2857], ["H", "2i", 0.4026, 0.5298, 0.8717], ["H", "2i", 0.5185, 0.7724, 0.3957], ["S", "2i", 0.0092, 0.2908, 0.424], ["S", "2i", 0.383, 0.7713, 0.0328]], "relaxed_in": "r²SCAN+rVV10", "starting_structure": "a measured one from the Crystallography Open Database"}, "values": {"infrared_active_lines": 33, "strongest_line_cm-1": 3383, "its_intensity_km_per_mol": 4201, "total_intensity_km_per_mol": 17348, "highest_polar_longitudinal_frequency_cm-1": 3553, "lines": [{"frequency_cm-1": 61, "symmetry": "Au", "relative_intensity": 0, "raman_active": false, "kinetic_energy": "S 64%, Co 26%"}, {"frequency_cm-1": 74, "symmetry": "Ag", "relative_intensity": null, "raman_active": true, "kinetic_energy": "S 80%", "motion": "shifts SCN groups"}, {"frequency_cm-1": 86, "symmetry": "Ag", "relative_intensity": null, "raman_active": true, "kinetic_energy": "N 50%, S 28%", "motion": "shifts CH₄N₂S groups"}, {"frequency_cm-1": 95, "symmetry": "Au", "relative_intensity": 0, "raman_active": false, "kinetic_energy": "S 48%, Co 29%, N 17%"}, {"frequency_cm-1": 100, "symmetry": "Ag", "relative_intensity": null, "raman_active": true, "kinetic_energy": "S 80%", "motion": "shifts SCN groups"}, {"frequency_cm-1": 111, "symmetry": "Ag", "relative_intensity": null, "raman_active": true, "kinetic_energy": "N 62%, C 16%", "motion": "shifts CH₄N₂S groups"}, {"frequency_cm-1": 116, "symmetry": "Au", "relative_intensity": 1, "raman_active": false, "kinetic_energy": "N 35%, Co 29%, S 18%"}, {"frequency_cm-1": 119, "symmetry": "Au", "relative_intensity": 0, "raman_active": false, "kinetic_energy": "N 35%, S 34%"}, {"frequency_cm-1": 138, "symmetry": "Au", "relative_intensity": 4, "raman_active": false, "kinetic_energy": "S 44%, Co 31%, N 19%", "motion": "turns CH₄N₂S groups"}, {"frequency_cm-1": 142, "symmetry": "Ag", "relative_intensity": null, "raman_active": true, "kinetic_energy": "S 69%, N 23%", "motion": "turns CH₄N₂S groups"}, {"frequency_cm-1": 149, "symmetry": "Ag", "relative_intensity": null, "raman_active": true, "kinetic_energy": "S 47%, N 34%", "motion": "shifts CH₄N₂S groups"}, {"frequency_cm-1": 156, "symmetry": "Ag", "relative_intensity": null, "raman_active": true, "kinetic_energy": "N 66%, S 15%"}, {"frequency_cm-1": 164, "symmetry": "Au", "relative_intensity": 3, "raman_active": false, "kinetic_energy": "S 38%, Co 37%, N 17%"}, {"frequency_cm-1": 165, "symmetry": "Au", "relative_intensity": 0, "raman_active": false, "kinetic_energy": "N 69%", "motion": "turns CH₄N₂S groups"}, {"frequency_cm-1": 177, "symmetry": "Ag", "relative_intensity": null, "raman_active": true, "kinetic_energy": "S 56%, N 31%", "motion": "turns CH₄N₂S groups"}, {"frequency_cm-1": 180, "symmetry": "Ag", "relative_intensity": null, "raman_active": true, "kinetic_energy": "N 51%, S 34%"}, {"frequency_cm-1": 188, "symmetry": "Au", "relative_intensity": 0, "raman_active": false, "kinetic_energy": "S 44%, N 38%"}, {"frequency_cm-1": 211, "symmetry": "Ag", "relative_intensity": null, "raman_active": true, "kinetic_energy": "N 69%, C 19%"}, {"frequency_cm-1": 214, "symmetry": "Au", "relative_intensity": 1, "raman_active": false, "kinetic_energy": "N 62%, C 16%", "motion": "turns SCN groups"}, {"frequency_cm-1": 224, "symmetry": "Au", "relative_intensity": 4, "raman_active": false, "kinetic_energy": "N 61%, C 20%"}, {"frequency_cm-1": 231, "symmetry": "Ag", "relative_intensity": null, "raman_active": true, "kinetic_energy": "N 50%, S 29%, C 20%"}, {"frequency_cm-1": 306, "symmetry": "Au", "relative_intensity": 3, "raman_active": false, "kinetic_energy": "Co 55%, S 18%, N 15%"}, {"frequency_cm-1": 410, "symmetry": "Ag", "relative_intensity": null, "raman_active": true, "kinetic_energy": "N 42%, S 27%, H 19%", "motion": "bends CH₄N₂S groups"}, {"frequency_cm-1": 422, "symmetry": "Au", "relative_intensity": 2, "raman_active": false, "kinetic_energy": "N 41%, S 28%, H 18%", "motion": "bends CH₄N₂S groups"}, {"frequency_cm-1": 453, "symmetry": "Ag", "relative_intensity": null, "raman_active": true, "kinetic_energy": "C 39%, H 27%, N 27%"}, {"frequency_cm-1": 461, "symmetry": "Au", "relative_intensity": 1, "raman_active": false, "kinetic_energy": "C 32%, N 29%, H 25%"}, {"frequency_cm-1": 469, "symmetry": "Ag", "relative_intensity": null, "raman_active": true, "kinetic_energy": "N 36%, H 35%, S 23%", "motion": "bends CH₄N₂S groups"}, {"frequency_cm-1": 477, "symmetry": "Au", "relative_intensity": 3, "raman_active": false, "kinetic_energy": "N 33%, C 31%, S 19%"}, {"frequency_cm-1": 480, "symmetry": "Au", "relative_intensity": 25, "raman_active": false, "kinetic_energy": "H 62%, N 20%, C 16%", "motion": "bends CH₄N₂S groups"}, {"frequency_cm-1": 489, "symmetry": "Au", "relative_intensity": 9, "raman_active": false, "kinetic_energy": "C 50%, N 24%, H 23%", "motion": "bends SCN groups"}, {"frequency_cm-1": 490, "symmetry": "Ag", "relative_intensity": null, "raman_active": true, "kinetic_energy": "C 66%, N 24%", "motion": "bends SCN groups"}, {"frequency_cm-1": 501, "symmetry": "Ag", "relative_intensity": null, "raman_active": true, "kinetic_energy": "H 57%, C 25%", "motion": "bends CH₄N₂S groups"}, {"frequency_cm-1": 519, "symmetry": "Ag", "relative_intensity": null, "raman_active": true, "kinetic_energy": "H 70%, N 19%", "motion": "bends CH₄N₂S groups"}, {"frequency_cm-1": 533, "symmetry": "Au", "relative_intensity": 2, "raman_active": false, "kinetic_energy": "H 70%, N 16%", "motion": "bends CH₄N₂S groups"}, {"frequency_cm-1": 549, "symmetry": "Ag", "relative_intensity": null, "raman_active": true, "kinetic_energy": "H 94%", "motion": "bends CH₄N₂S groups"}, {"frequency_cm-1": 568, "symmetry": "Au", "relative_intensity": 1, "raman_active": false, "kinetic_energy": "H 88%", "motion": "bends CH₄N₂S groups"}, {"frequency_cm-1": 603, "symmetry": "Ag", "relative_intensity": null, "raman_active": true, "kinetic_energy": "C 63%, H 24%", "motion": "bends CH₄N₂S groups"}, {"frequency_cm-1": 604, "symmetry": "Au", "relative_intensity": 0, "raman_active": false, "kinetic_energy": "C 60%, H 28%", "motion": "bends CH₄N₂S groups"}, {"frequency_cm-1": 708, "symmetry": "Au", "relative_intensity": 4, "raman_active": false, "kinetic_energy": "N 26%, S 26%, C 25%", "motion": "stretches C–S"}, {"frequency_cm-1": 713, "symmetry": "Ag", "relative_intensity": null, "raman_active": true, "kinetic_energy": "S 27%, N 26%, C 24%", "motion": "stretches C–S"}, {"frequency_cm-1": 747, "symmetry": "Ag", "relative_intensity": null, "raman_active": true, "kinetic_energy": "H 80%, C 16%", "motion": "bends CH₄N₂S groups"}, {"frequency_cm-1": 750, "symmetry": "Au", "relative_intensity": 0, "raman_active": false, "kinetic_energy": "H 78%, C 17%", "motion": "bends CH₄N₂S groups"}, {"frequency_cm-1": 844, "symmetry": "Ag", "relative_intensity": null, "raman_active": true, "kinetic_energy": "N 41%, S 38%, C 21%", "motion": "stretches C–S"}, {"frequency_cm-1": 849, "symmetry": "Au", "relative_intensity": 1, "raman_active": false, "kinetic_energy": "N 41%, S 37%, C 21%", "motion": "stretches C–S"}, {"frequency_cm-1": 1070, "symmetry": "Au", "relative_intensity": 0, "raman_active": false, "kinetic_energy": "H 78%, N 22%", "motion": "bends CH₄N₂S groups"}, {"frequency_cm-1": 1071, "symmetry": "Ag", "relative_intensity": null, "raman_active": true, "kinetic_energy": "H 79%, N 21%", "motion": "bends CH₄N₂S groups"}, {"frequency_cm-1": 1127, "symmetry": "Ag", "relative_intensity": null, "raman_active": true, "kinetic_energy": "H 50%, N 47%", "motion": "bends CH₄N₂S groups"}, {"frequency_cm-1": 1127, "symmetry": "Au", "relative_intensity": 2, "raman_active": false, "kinetic_energy": "H 49%, N 47%", "motion": "bends CH₄N₂S groups"}, {"frequency_cm-1": 1412, "symmetry": "Ag", "relative_intensity": null, "raman_active": true, "kinetic_energy": "C 53%, H 30%, N 17%"}, {"frequency_cm-1": 1418, "symmetry": "Au", "relative_intensity": 20, "raman_active": false, "kinetic_energy": "C 52%, H 31%, N 16%"}, {"frequency_cm-1": 1540, "symmetry": "Au", "relative_intensity": 5, "raman_active": false, "kinetic_energy": "H 57%, C 39%", "motion": "bends CH₄N₂S groups"}, {"frequency_cm-1": 1550, "symmetry": "Ag", "relative_intensity": null, "raman_active": true, "kinetic_energy": "H 54%, C 41%", "motion": "bends CH₄N₂S groups"}, {"frequency_cm-1": 1637, "symmetry": "Au", "relative_intensity": 7, "raman_active": false, "kinetic_energy": "H 70%, N 20%", "motion": "bends CH₄N₂S groups"}, {"frequency_cm-1": 1645, "symmetry": "Ag", "relative_intensity": null, "raman_active": true, "kinetic_energy": "H 48%, N 29%, C 23%"}, {"frequency_cm-1": 1650, "symmetry": "Ag", "relative_intensity": null, "raman_active": true, "kinetic_energy": "H 77%, N 17%", "motion": "bends CH₄N₂S groups"}, {"frequency_cm-1": 1655, "symmetry": "Au", "relative_intensity": 38, "raman_active": false, "kinetic_energy": "H 52%, N 27%, C 21%"}, {"frequency_cm-1": 2101, "symmetry": "Au", "relative_intensity": 83, "raman_active": false, "kinetic_energy": "C 61%, N 39%", "motion": "stretches C–N"}, {"frequency_cm-1": 2114, "symmetry": "Ag", "relative_intensity": null, "raman_active": true, "kinetic_energy": "C 60%, N 39%", "motion": "stretches C–N"}, {"frequency_cm-1": 3383, "symmetry": "Ag", "relative_intensity": null, "raman_active": true, "kinetic_energy": "H 96%", "motion": "stretches N–H symmetrically"}, {"frequency_cm-1": 3383, "symmetry": "Au", "relative_intensity": 100, "raman_active": false, "kinetic_energy": "H 96%", "motion": "stretches N–H symmetrically"}, {"frequency_cm-1": 3411, "symmetry": "Ag", "relative_intensity": null, "raman_active": true, "kinetic_energy": "H 96%", "motion": "stretches N–H symmetrically"}, {"frequency_cm-1": 3417, "symmetry": "Au", "relative_intensity": 27, "raman_active": false, "kinetic_energy": "H 96%", "motion": "stretches N–H symmetrically"}, {"frequency_cm-1": 3522, "symmetry": "Au", "relative_intensity": 29, "raman_active": false, "kinetic_energy": "H 90%", "motion": "stretches N–H antisymmetrically"}, {"frequency_cm-1": 3526, "symmetry": "Ag", "relative_intensity": null, "raman_active": true, "kinetic_energy": "H 91%", "motion": "stretches N–H antisymmetrically"}, {"frequency_cm-1": 3527, "symmetry": "Ag", "relative_intensity": null, "raman_active": true, "kinetic_energy": "H 90%", "motion": "stretches N–H antisymmetrically"}, {"frequency_cm-1": 3538, "symmetry": "Au", "relative_intensity": 35, "raman_active": false, "kinetic_energy": "H 90%", "motion": "stretches N–H antisymmetrically"}]}, "ground_state": {"method": "r²SCAN+rVV10", "program": "dft", "energy_above_hull_meV_per_atom": 109, "magnetic_order": "antiferromagnetic"}, "notes_on_the_results": {"notes": ["The second strongest line, at 2101 cm⁻¹, is 83% as strong as the strongest, so a small error could make them change places.", "The Born charges, as means over directions and each element's atoms, are 2.13 for Co, 1.37 for C, −1.31 for N, 0.52 for H and −0.96 for S. A line's dipole needn't follow from the mean Born charges, since their principal values run from 1.71 to 2.66 for Co, from −0.19 to 3.61 for C, from −3.06 to −0.54 for N, from 0.10 to 1.15 for H and from −2.09 to −0.36 for S."]}, "run_times": {"this_property": ["r²SCAN+rVV10 finite-difference Γ-point phonons with their ground state (46 atoms, 48 k-points, spin-polarised): 38 min on 16 vCPUs (AMD EPYC).", "r²SCAN+rVV10 single point with Berry-phase polarisation, 70 runs (46 atoms, 100 k-points, spin-polarised): 32 s to 2.1 min each on 16 vCPUs, summing to 1.7 h.", "HSE06 single point (46 atoms, 18 k-points, spin-polarised): 61 s on 16 vCPUs (AMD EPYC).", "HSE06 DFPT permittivity and Born charges with their ground state (46 atoms, 18 k-points, further k-points of its own for the field's response, spin-polarised): 17 min on 32 vCPUs (AMD EPYC).", "Together these used 47 vCPU-hours."]}}